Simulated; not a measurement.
{"formula": "ZnAlCrS4", "space_group": "Imma", "property": "surface energy and band edges", "of": {"face": "(1 0 1)", "termination": "half a plane of Al, with Zn at 0.73 Å beneath it as cut"}, "method": {"name": "r²SCAN on a slab, with HSE06 for the band edges that are marked so", "program": "dft", "known_error": "Magnets with a gap are untested, and on ten faces of other crystals ionisation energies were on average 0.8 eV too low in r²SCAN and 0.4 eV off in HSE06, and up to 1.7 and 1.1 too low."}, "notes": ["The slab was started in the crystal's magnetic order, and no other was tried at the face.", "The band edges are the crystal's own, and leave out the face's states in the gap.", "The moments are sizes, for each element's outermost atoms, however deep those lie. Each is within a sphere whose radius is about 0.4 of its atom's shortest bond, so a change in that bond at the face changes the value by that alone.", "The cut leaves half of one plane on each side, and a face that ends in a whole plane can have very different values.", "The cut breaks 6.9 Al–S (2.41 Å) and 4.6 Zn–S (2.33 Å) bonds per nm², for the two new faces together.", "The slab's atoms weren't shaken in DFT, so any distortion that orders the orbitals at the face may have been missed. In our tests with a U on six faces whose ions have a choice of orbitals, shaking lowered two surface energies, by 12 and 23%.", "The slab is bare and stoichiometric. A learned potential (PET-OMat) chose its cut and starting positions, from which r²SCAN relaxed it, with its middle held. A reconstruction may have been missed.", "The remaining notes are on the crystal's structure and ground state.", "r²SCAN can choose the wrong magnetic order, or give one to a crystal that really has none."], "caution": "The crystal's structure or ground state is in some doubt; see the notes after the results.", "values": {"surface_energy_J_per_m2": 1.02, "ionisation_energy_eV": 5.41, "electron_affinity_eV": 3.52, "ionisation_energy_hse06_eV": 5.69, "electron_affinity_hse06_eV": 3.07, "gap_at_face_eV": 0.87, "filled_surface_states_above_valence_top_eV": 0.29, "empty_surface_states_below_conduction_bottom_eV": 0.73, "tensile_surface_stress_averaged_over_directions_N_per_m": -1.3, "outer_atoms_move_out_from_slab_middle_A": {"Al": -0.68}, "moment_within_spheres_of_topmost_atoms_μB": {"Cr": 2.73}, "their_moment_within_spheres_in_the_crystal_μB": {"Cr": 2.75}}, "structure": {"cell": {"a": 7.068, "b": 7.078, "c": 10.013}, "sites": [["Zn", "4e", 0, 0.25, 0.6262], ["Al", "4c", 0.25, 0.25, 0.25], ["Cr", "4a", 0, 0, 0], ["S", "8h", 0, 0.0191, 0.2406], ["S", "8i", 0.2317, 0.25, 0.0099]], "relaxed_in": "r²SCAN", "starting_structure": "a calculated one from the Materials Project", "slab": {"atoms": 84, "thickness_A": 17.3, "surface_cell": {"a": 7.08, "b": 12.26, "gamma": 90.0}}}, "ground_state": {"method": "r²SCAN", "program": "dft", "energy_above_hull_meV_per_atom": 0, "magnetic_order": "antiferromagnetic"}, "notes_on_the_results": {"notes": ["The remaining notes are on the crystal's structure and ground state.", "Without a U, the gap in r²SCAN of a compound with moments on an open d shell can be several times too narrow."]}, "run_times": {"this_property": ["The learned potential PET-OMat, first guess at the structure, which DFT may not use (28 atoms): 9 s on 4 vCPUs (AMD EPYC).", "The learned potential PET-OMat, screening and relaxations of candidate slabs, 5 runs: from 57 s (at most 96 atoms, 1 face) to 3.8 min (at most 200 atoms, 5 faces) on 16 vCPUs, summing to 12 min.", "r²SCAN relaxation in a fixed cell, 7 runs (spin-polarised, cell with vacuum): from 63 s (56 atoms, 6 k-points, 7 steps) to 4.1 min (84 atoms, 18 k-points, 5 steps) on 16 vCPUs (AMD EPYC), summing to 16 min.", "r²SCAN single point, 17 runs (spin-polarised): from 10 s (28 atoms, 72 k-points) to 10 min (84 atoms, 64 k-points, cell with vacuum) on 16 vCPUs (AMD EPYC), summing to 39 min.", "r²SCAN single point, 2 runs (28 atoms, spin-polarised): 16 s (3×3×3 k-mesh) and 21 s (20 k-points) on 4 vCPUs (AMD EPYC).", "r²SCAN single point with band energies, 3 runs (bands at 14 k-points, spin-polarised, cell with vacuum): from 3.0 min (84 atoms, 12 k-points) to 8.0 min (84 atoms, 40 k-points) on 16 vCPUs (AMD EPYC), summing to 15 min.", "r²SCAN single point with band energies (28 atoms, 18 k-points, bands at 1 k-point, spin-polarised): 23 s on 4 vCPUs (AMD EPYC).", "HSE06 single point with band energies (28 atoms, 18 k-points, bands at 1 k-point, spin-polarised): 32 s on 16 vCPUs (AMD EPYC).", "HSE06 single point, 3 runs (spin-polarised, cell with vacuum): from 5.8 min to 7.8 min (both of those: 56 atoms, 6 k-points) on 16 vCPUs (AMD EPYC), summing to 21 min.", "Together these used 28 vCPU-hours.", "These runs were for 5 cuts of its faces together."]}}